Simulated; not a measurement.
{"formula": "Ta2VPtN", "space_group": "P4/mmm", "property": "plasma frequency and Fermi velocity", "method": {"name": "r²SCAN", "program": "The DFT code and BoltzTraP2 26.3.1", "known_error": "In our tests on 28 metals, its plasma frequencies missed the measured ones by 13% in the median and were mostly too high, most of all in the magnets Fe and FeSn, at 1.7 and 2.6 times the measured."}, "notes": ["BoltzTraP2 interpolated the bands from 918 irreducible k-points. The sums over the Fermi surface are at 300 K, without spin–orbit coupling. The plasma frequency is Drude's, unscreened. All electrons are taken to have one mean free path λ, which isn't calculated. Correlations that make electrons heavier are left out.", "These are the figures of the magnetic order that is given, and can change much with that order.", "The remaining notes are on the crystal's structure and ground state.", "r²SCAN can give a metal moments that are too large, or that the real one lacks, and can choose the wrong order."], "structure": {"cell": {"a": 4.191, "c": 3.992}, "sites": [["Ta", "2e", 0, 0.5, 0.5], ["V", "1a", 0, 0, 0], ["Pt", "1c", 0.5, 0.5, 0], ["N", "1b", 0, 0, 0.5]], "relaxed_in": "r²SCAN", "starting_structure": "a calculated one from the Alexandria database"}, "values": {"plasma_frequency_eV": 3.83, "rms_fermi_velocity_1e5_m_per_s": 3.9, "resistivity_times_mean_free_path_1e-16_ohm_m2": 14.7, "lowest_plasma_frequency_eV": 3.41, "highest_plasma_frequency_eV": 4.03, "resistivity_times_mean_free_path_along_best_axis_1e-16_ohm_m2": 13.1, "resistivity_times_mean_free_path_along_worst_axis_1e-16_ohm_m2": 19.8}, "ground_state": {"method": "r²SCAN", "program": "dft", "energy_above_hull_meV_per_atom": 54, "magnetic_order": "antiferromagnetic"}, "notes_on_the_results": {"notes": ["The plasma frequency is 4.03 eV in the ab plane and 3.41 along c, with a root mean square of 3.83. On their own k-mesh, these sums have 0.52 states per eV and atom at the Fermi level.", "The resistivity times λ is 13.1 × 10⁻¹⁶ Ω m² in the ab plane and 19.8 along c, with a harmonic mean of 14.7."]}, "run_times": {"this_property": ["r²SCAN single point with band energies, 8 runs (10 atoms, 648 k-points, spin-polarised): from 10 s (bands at 65 k-points) to 26 s (bands at 459 k-points) on 16 vCPUs (AMD EPYC), summing to 2.5 min.", "BoltzTraP2, band interpolation and Boltzmann transport, 4 runs (10 atoms, 10 bands): from 9 s (354 irreducible k-points) to 14 s (65 irreducible k-points) on 4 vCPUs (Intel Xeon), summing to 47 s.", "Together these used 44 vCPU-minutes."]}}